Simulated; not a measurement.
{"formula": "LaAu6Ga4", "space_group": "P-6m2", "property": "optical response and colour of a metal", "method": {"name": "r²SCAN", "program": "dft", "known_error": "In our tests on 21 metals, its reflectance near 633 nm missed the measured one by 4 percentage points in the median, but by 19 to 28 in copper, TiN and AuAl₂, and in an earlier test by 38 in VN."}, "notes": ["The spectrum is that of independent particles, without local fields or spin–orbit coupling. The free electrons' damping isn't calculated, but taken as 0.1 eV. The transitions between bands are smeared by 0.1 eV, and their lifetimes, which would smooth peaks and dips, are left out.", "A reflectance is a flat surface's at normal incidence, and the colour is that of its mirror reflection in daylight. They and ε are means over polarisations. The film is free-standing and has that mean ε, and the sunlight is AM1.5G. The sphere is far smaller than the wavelength, and a value for a range is a mean over photon energy.", "r²SCAN puts the filled d bands of Au too high, so any transitions from them begin too low, in a true metal by some tenths of an eV. r²SCAN misplaces the f levels of La, so the transitions from or to them are unreliable.", "The lowest plasmon is taken as the first energy at which ε₁ rises through zero with an ε₂ under 2, or under 5 if that zero is sharp. The strongest peak of energy loss can lie far higher. Over 8 eV ε₁ often grazes zero, so the plasmon can be many eV wide, and another zero could have counted. Its energy hasn't been tested against measurement."], "values": {"unscreened_plasma_energy_of_free_electrons_eV": 5.02, "least_unscreened_plasma_energy_over_polarisations_eV": 4.76, "polarisation_of_plasmon_and_onset": "along c", "lowest_plasmon_eV": 11.9, "interband_onset_eV": null, "reflectance_percent": {"450 nm": 57, "550 nm": 58, "633 nm": 67, "650 nm": 67}, "permittivity_at_633_nm": {"ε1": -11, "ε2": 19}, "interband_ε2": {"0.5 eV": 88, "0.75 eV": 66, "1 eV": 46, "1.25 eV": 38, "1.5 eV": 30, "2 eV": 18, "3 eV": 12, "5 eV": 5.7}, "plasmonic_quality_−ε1/ε2_at_633_nm": 0.56, "colour_CIELAB": {"L*": 82, "a*": 3, "b*": 3, "C*": 4}, "sunlight_absorbed_by_an_opaque_piece_percent": 33, "daylight_through_a_10_nm_film_percent": 25, "width_of_hyperbolic_range_eV": 0.0, "absorption_of_a_small_sphere_in_water_um2_per_um3": {"400 to 700 nm": 17, "700 to 1350 nm": 3.7}, "mean_interband_ε2_from_800_to_2500_nm": 51}, "structure": {"cell": {"a": 7.422, "c": 4.309}, "sites": [["La", "1a", 0, 0, 0], ["Au", "3j", 0.5359, 0.4641, 0], ["Au", "3k", 0.1972, 0.8028, 0.5], ["Ga", "1c", "1/3", "2/3", 0], ["Ga", "3k", 0.7998, 0.2002, 0.5]], "relaxed_in": "r²SCAN", "starting_structure": "a calculated one from the Alexandria database"}, "ground_state": {"method": "r²SCAN", "program": "dft", "energy_above_hull_meV_per_atom": 9, "magnetic_order": "none"}, "notes_on_the_results": {"notes": ["The free electrons' plasma energy is 5.02 eV (4.8 across c and 5.5 along c). The plasmon is given for light polarised along c, where the crystal conducts best. With the transitions between bands, the lowest plasmon lies at 11.90 eV, where that polarisation's ε₁ rises through zero and ε₂, with the free electrons' part, is 1.3.", "For light polarised along c, the ε₂ of the transitions between bands is already over 1 at 0.3 eV, the lowest energy that is looked at, so no onset is given. A clear window, in which it stays under 1 just above the plasmon, is looked for only where the plasmon lies under 5 eV.", "At 633 nm, depending on the polarisation, it reflects 65% across c and 69% along c, a contrast of 3 points by the unrounded values.", "The absorption of a small sphere of it in water has no strong, clear peak between 0.5 and 5 eV, but rises to 94 μm² per μm³ by 5 eV. The sphere's plasmon needs ε₁ near −3.5 and a small ε₂."]}, "run_times": {"this_property": ["r²SCAN single point with independent-particle optics (11 atoms, 360 k-points, 163 bands, k·p interpolation between the k-points): 2.2 min on 4 vCPUs (AMD EPYC)."]}}